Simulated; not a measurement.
{"formula": "Cu3Au4Al2", "space_group": "C2/m", "property": "Bader charges", "method": {"name": "r²SCAN, with Bader's analysis of the density", "program": "our DFT code", "known_error": "In our tests on over 100 crystals, our DFT code's and VASP's mean charges of an element differed by 0.01 e in the median, and by about 0.3 e at most, in perchlorates, where our DFT code's match a calculation with all the electrons."}, "notes": ["Sites are numbered by element in the order of the structure's list, and are given only where an element's atoms differ by 0.05 e or more.", "A Bader charge is not an oxidation state: in a salt it's usually smaller, and in an alloy it also counts how the atoms share the space.", "Our own script averages the atoms' charges, and gives any maximum of the density on a bond between two like atoms of a non-metal or metalloid to those atoms.", "Electrons between the atoms, as in an electride, count as an atom's unless the density has a maximum there.", "The values leave out spin–orbit coupling."], "structure": {"cell": {"a": 12.136, "b": 3.89, "c": 6.024, "beta": 109.4}, "sites": [["Cu", "2a", 0, 0, 0], ["Cu", "4i", 0.1075, 0, 0.6658], ["Au", "4i", 0.2275, 0, 0.2956], ["Au", "4i", 0.4496, 0, 0.6789], ["Al", "4i", 0.3445, 0, 0.007]], "relaxed_in": "r²SCAN", "starting_structure": "a calculated one from the Alexandria database"}, "values": {"mean_charges_e": {"Cu": 0.11, "Au": -1.04, "Al": 1.91}, "charges_of_unlike_sites_e": {"Au1": -1.24, "Au2": -0.84}, "mean_basin_volumes_Å3": {"Cu": 12.2, "Au": 21.2, "Al": 6.4}}, "ground_state": {"method": "r²SCAN", "program": "our DFT code", "energy_above_hull_meV_per_atom": 23, "magnetic_order": "none"}, "notes_on_the_results": {"notes": ["The remaining notes are on the crystal's structure and ground state.", "Another structure of this formula, one from Alexandria in space group C2/m too but with its atoms arranged differently, lies 5 meV per atom below the crystal."]}, "run_times": {"this_property": ["Our DFT code, r²SCAN single point with Bader charges (9 atoms, 800 k-points): 13 s on 16 vCPUs (AMD EPYC)."]}}